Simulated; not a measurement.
{"step": "RuCp2* → Ru(Cp)* + (Cp)*", "covered_by": "(Cp)*, 2 in the cell, or 1.3 a nm²", "abbreviations": {"Cp": "cyclopentadienyl, C5H5"}, "face": "Ru(0001)", "about": "Part of a network of reactions for the thermal atomic layer deposition of Ru on itself. The slab was cut from the crystal at rev-vdW-DF2's lattice (a = 2.711, c = 4.276 Å), and is 6.4 Å thick, with its lowest 50% of atoms held. In rev-vdW-DF2's tests of this slab with Cl, CO and an adatom, a finer k-mesh than the energies' moved an energy of adsorption by up to 0.01 eV (0.5%), a wider cell (where the site was the same) by 0.01 eV (0.6%), and more held layers by 0.07 eV (3.3%), where the percentages are of those energies' mean size.", "method": "Plane-wave PAW DFT in our DFT code. rev-vdW-DF2 made the structures and vibrations, from starts that learned potentials proposed, and r²SCAN+rVV10, optB88-vdW and RPBE are single points on those structures. optB88-vdW is close kin to rev-vdW-DF2, so their agreement shows little. RPBE has no dispersion, so it binds large fragments too weakly, to the slab and to each other. A star marks what is adsorbed. Energies are electronic, with no zero-point energy unless they say so. PET-MAD ran with D3 dispersion. The slab is Ru100, with its lowest 50 atoms held, in a cell of 1.59 nm² by 27.5 Å, with a dipole correction. Its k-mesh is 2×2 shifted for structures and 3×3 shifted for energies, which are extrapolated from a Gaussian smearing of 0.2 eV. Each energy had a search for lower electronic states. rev-vdW-DF2's also tested for a magnet, and the other methods have spin only where it found one. In a bond or a structure the slab's atoms are marked (s) and the layer's (l), and z is from the slab's highest atom under the layer alone. Atoms count as bonded within 1.22 times the sum of their covalent radii plus 0.1 Å, and hollows of different stacking aren't told apart. Wavenumbers are with the slab held still, so by the reduced mass the stretch of a bond to one of its atoms is too low, by up to about half where that atom is much the lighter. The layer is held still too, so the stretch of a heavy atom's bond to one of its light atoms can be several times too low. The layer's copies are spectators, and whatever the equation names is added to them. Every structure has that same count, which stay whole on the slab but are arranged anew, and its energy is taken against the layer alone, as its own search arranged it, which needn't be the lowest way. What is added can squeeze the spectators into the rest of a small cell, which can cost more than on a wide face at this coverage. Only a metal atom that is added, bare or in a complex, may bond to spectators, and not if one of its ligands is their like. Any other bond to one counts as another species, and so as another step. Whether such a layer would form, or last at a process's temperature, isn't tested here. Each reactant and product is at its lowest found, in a cell of its own with the whole layer. But RuCp2* was sought by landing the free molecule, so a lower form may lie behind a barrier. A path may pass through such a form, and the values still count from the given one.", "the_layer_alone_in_rev-vdW-DF2": {"copies_by_their_bonds": {"C to 1 Ru (×5)": 2}}, "search": "The learned potential PET-MAD began 32 scans, tried tops in 80 further arrangements of the spectators, and refined the lowest. DFT tried 2 of its lowest paths, and a lower one may exist. Moves between sites, of the spectators too, are taken to be faster than the step.", "known_errors": ["Against 15 barriers of small molecules on Ru, Rh, Ir and NiAl, derived from measurements (three are those of functionals that match molecular beams, one of them RPBE), the mean absolute error was 0.41 eV (46% of the mean size) in rev-vdW-DF2, 0.50 (55%) in r²SCAN+rVV10, 0.35 (39%) in optB88-vdW and 0.16 (18%) in RPBE. On average rev-vdW-DF2 put the 7 from the gas 0.56 eV (77%) too low, the 5 splittings on the surface 0.29 eV (31%) too low and the 3 recombinations 0.28 eV (22%) too high. In rev-vdW-DF2, 29 differences between them of over 0.2 eV (0.87 on average) were 58% off, and 86% had the right sign. So rev-vdW-DF2 missed our pass mark (0.2 eV and 25%, with differences under 50% off and 85% right in sign). RPBE met it. Trends between faces are barely tested. No measured case had a halogen, a precursor or a large ligand, or was on Mo or a silicide.", "In all 26 whole reactions that were checked against tabulated enthalpies (of metal halides, carbonyls and RuO₄), all four methods put the way from the gaseous precursor to the film too far uphill, by a mean 1.6 to 1.9 eV a molecule (47% to 57% of the mean size). Their spread doesn't show this error, and how it's shared among the steps is unknown.", "That check is of clean faces. Among spectators only two values were checked, water's binding among O on Ru and CO's barrier to burning among O on Rh (with 0.44 of a layer, against the measured 0.5), and the mean absolute error was 0.18 eV (20% of the mean size) in rev-vdW-DF2, 0.33 (37%) in r²SCAN+rVV10, 0.18 (21%) in optB88-vdW and 0.27 (30%) in RPBE. These are too few for a pass.", "A lower arrangement may exist. A fragment that is no step's reactant has seldom had such a start.", "Of 161 random states and tops on covered faces, a search twice as long from another seed found one lower by over 0.1 eV for 29 (18%), by 1.12 eV at most, and only a higher one for 25. It found one for 1 of the 2 that had none.", "In 14 random cases with no spin in the narrower cells, VASP's r²SCAN+rVV10 gave the saddles' heights over their two ends within 0.008 eV of this program's on average (1.0% of their mean size), and 0.04 eV at worst."], "outcome": "The top is a saddle that was converged on DFT's forces, with a negative curvature along its mode. DFT relaxations from its two sides gave the structures before and after it. Those could stop at 0.05 eV/Å, so either may be a shelf and no true minimum. It's the highest point of a path of several stages, not all of which DFT followed. The reactants are still whole on both sides of this saddle, so it only changes how they're bound. A further search went on from there towards the products, and its top lies 0.46 eV lower in rev-vdW-DF2, though that is no converged saddle.", "top_above_the_reactants_eV": {"covered": {"rev-vdW-DF2": 1.3, "r²SCAN+rVV10": 1.27, "optB88-vdW": 1.52, "RPBE": 2.15, "range": "0.88 eV, 56% of their mean size (0.25 eV without RPBE)"}, "clean": {"rev-vdW-DF2": 1.19, "r²SCAN+rVV10": 1.26, "optB88-vdW": 1.21, "RPBE": 1.25}}, "top_above_the_free_molecule_eV": {"covered": {"rev-vdW-DF2": 0.61, "r²SCAN+rVV10": 0.42, "optB88-vdW": 0.64, "RPBE": 2.49, "range": "2.07 eV, 199% of their mean size (0.22 eV without RPBE)", "signs": "agree"}, "clean": {"rev-vdW-DF2": 0.08, "r²SCAN+rVV10": -0.18, "optB88-vdW": 0.15, "RPBE": 1.78}}, "rise_of_the_top_from_the_clean_face_eV": {"rev-vdW-DF2": 0.54, "r²SCAN+rVV10": 0.6, "optB88-vdW": 0.5, "RPBE": 0.71, "range": "0.21 eV, 36% of their mean size (0.10 eV without RPBE)", "signs": "agree"}, "rates": {"about": "By transition-state theory, at kT/h over the highest in free energy of the top and the two sides, with no tunnelling, diffusion or count of equivalent paths. Where two fragments meet, a constant is per site, and is to be multiplied by both coverages. The adsorbate's atoms vibrate harmonically on a rigid slab, with imaginary modes and those under 50 cm⁻¹ raised to that, which understates the entropy of what is loosely bound. They leave out the layer's own vibrations and the entropy of its arrangements. The products apart have no energy here, so no rise to them is counted.", "°C": [200, 300, 400], "forward": {"rev-vdW-DF2_zero_point_change_to_the_top_eV": -0.17, "rev-vdW-DF2_prefactor_over_the_top_at_300_°C_per_s": "1.7e+12", "log10_rate_constant_per_s": {"rev-vdW-DF2": [0.1, 2.3, 3.8], "r²SCAN+rVV10": [0.4, 2.5, 4.0], "optB88-vdW": [-2.3, 0.3, 2.2], "RPBE": [-8.9, -5.2, -2.5], "range": [9.3, 7.7, 6.5], "range_without_RPBE": [2.7, 2.2, 1.8]}}, "from_the_gas": {"about": "Of an ideal gas that is trapped at every collision, and then either leaves or takes this step, on 15 sites a nm². It assumes a free way to where the path begins, which may be a ready hole in the layer, so the real chance may be orders of magnitude lower.", "collisions_per_site_and_s_at_10_Pa": [5300.0, 4800.0, 4500.0], "log10_chance_per_collision_if_the_way_in_is_free": {"rev-vdW-DF2": [-9.2, -8.2, -7.4], "r²SCAN+rVV10": [-7.3, -6.5, -6.0], "optB88-vdW": [-9.6, -8.5, -7.6], "RPBE": [-29.2, -24.7, -21.4], "range": [21.9, 18.2, 15.4], "range_without_RPBE": [2.3, 2.0, 1.6]}}}, "in_rev-vdW-DF2": {"apart": {"RuCp2*": "no bond to the slab"}, "along_the_path": {"before": {"eV_against_the_top_on_the_structures_mesh": -1.26, "parting_Ru1–C18_Å": 2.22, "bonded": "C to 1 Ru (×2)"}, "top": {"eV_against_the_top_on_the_structures_mesh": 0.0, "parting_Ru1–C18_Å": 2.18, "bonded": "C to 1 Ru (×5)"}, "after": {"eV_against_the_top_on_the_structures_mesh": -0.46, "parting_Ru1–C18_Å": 2.15, "bonded": "C to 1 Ru (×5)"}}, "at_the_top": {"bonds_to_the_slab_Å": {"C12–Ru(s)": [2.37], "C14–Ru(s)": [2.2], "C16–Ru(s)": [2.23], "C18–Ru(s)": [2.2], "C20–Ru(s)": [2.14]}, "own_bonds_Å": {"Ru1–C2": 2.13, "Ru1–C4": 2.15, "C2–C4": 1.44, "Ru1–C6": 2.15, "C4–C6": 1.43, "Ru1–C8": 2.14, "C6–C8": 1.44, "Ru1–C10": 2.15, "C2–C10": 1.44, "C8–C10": 1.43, "C12–C14": 1.44, "C14–C16": 1.48, "Ru1–C18": 2.18, "C16–C18": 1.46, "Ru1–H19": 1.99, "C18–H19": 1.15, "Ru1–C20": 2.31, "C12–C20": 1.48, "C18–C20": 1.49}, "bader_charge_e": -0.29, "bader_charges_e": {"Ru1": 0.53, "C2": -0.09, "C4": -0.1, "C6": -0.09, "C8": -0.09, "C10": -0.09, "C12": -0.12, "C14": -0.12, "C16": -0.12, "C18": -0.29, "C20": -0.26}, "work_function_eV": {"the_layer_alone": 4.33, "with_it": 3.57}, "wavenumbers_cm-1": "106i 29 41 53 69 88 98 113 169 271 326 387 403 408 440 462 527 545 554 596 677 726 730 735 788 792 801 804 807 819 856 862 867 889 916 947 974 986 1006 1024 1034 1035 1092 1187 1219 1235 1241 1288 1317 1334 1335 1382 1392 2503 2759 3050 3073 3123 3125 3126 3137 3144 3150", "to_the_nearest_spectators_Å": ["H17–H(l) 2.05", "Ru1–H(l) 3.00"], "structure_Å": "Ru1 0.00 0.00 3.89; C2 0.20 -0.35 5.98; H3 0.85 -1.12 6.40; C4 0.59 1.01 5.70; H5 1.58 1.44 5.86; C6 -0.54 1.68 5.13; H7 -0.57 2.71 4.78; C8 -1.63 0.74 5.07; H9 -2.62 0.94 4.67; C10 -1.18 -0.51 5.61; H11 -1.77 -1.42 5.71; C12 2.56 -0.88 2.05; H13 3.51 -0.47 2.41; C14 2.23 -2.28 2.13; H15 2.86 -3.01 2.62; C16 0.76 -2.41 2.10; H17 0.25 -3.21 2.64; C18 0.19 -1.06 2.00; H19 -0.88 -0.79 2.30; C20 1.32 -0.08 1.99; H21 1.23 0.95 2.42; Ru(s) 2.73 -2.05 -0.01; Ru(s) -0.02 -2.05 0.05; Ru(s) 1.34 0.32 -0.11; H(l) -1.67 -3.95 2.57; H(l) -1.75 2.01 2.51"}}, "notes": ["RuCp2* is bound differently on the clean face (C to 1 Ru (×3)), so the two faces' values are of unlike states.", "On the clean face, the saddle's mode hardly changes the reacting Ru–C distance, so it's mainly another motion, such as a turn, a slide or an approach to the slab.", "In RPBE the reactant lies above the free molecule at this structure, so barriers and rates from that state mean little there."], "run_times": ["a search for a fragment's layers with the learned potential PET-MAD (180 atoms): 3,117 s on 16 vCPUs (AMD EPYC).", "anneals by molecular dynamics, and relaxations with a learned potential, and not DFT (120 atoms): 111 s on one shared H100.", "relaxations with a learned potential, and not DFT (120 atoms): 2 s on one shared H100.", "rev-vdW-DF2 relaxation of a slab in our DFT code, 4 runs (120 atoms): 376 to 642 s each on 16 vCPUs (AMD EPYC).", "rev-vdW-DF2 single point on a slab in our DFT code, with a search for lower electronic states, 4 runs (120 to 141 atoms): 165 to 1,982 s each on 16 vCPUs (AMD EPYC, Intel Xeon).", "a search for a fragment's poses with the learned potential PET-MAD (121 atoms): 428 s on 16 vCPUs (AMD EPYC).", "a search for a step's saddles with the learned potential PET-MAD, 3 runs (121 to 141 atoms): 4,437 to 6,174 s each on 16 vCPUs (AMD EPYC).", "a search for a fragment's poses among spectators with the learned potential PET-MAD (141 atoms): 530 s on 16 vCPUs (AMD EPYC).", "rev-vdW-DF2 search for a saddle and its ends in our DFT code, with the learned potential PET-MAD choosing the steps, 2 runs (141 atoms): 3,501 to 10,905 s each on 16 vCPUs (AMD EPYC, Intel Xeon).", "r²SCAN+rVV10 single point on a slab in our DFT code, with a search for lower electronic states, 2 runs (120 to 141 atoms): 475 to 604 s each on 16 vCPUs (AMD EPYC).", "optB88-vdW single point on a slab in our DFT code, with a search for lower electronic states, 2 runs (120 to 141 atoms): 162 to 250 s each on 16 vCPUs (AMD EPYC, Intel Xeon).", "RPBE single point on a slab in our DFT code, with a search for lower electronic states, 2 runs (120 to 141 atoms): 140 to 190 s each on 16 vCPUs (Intel Xeon).", "rev-vdW-DF2 force constants of an adsorbate by finite differences in our DFT code, 4 runs (141 atoms): 1,965 to 3,493 s each on 16 vCPUs (AMD EPYC, Intel Xeon)."]}